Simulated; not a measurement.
{"material": "amorphous HfMgO₃ on monolayer WSe₂", "family": "amorphous insulators on monolayer channels", "design": {"channel": "WSe2", "host": "Hf", "guest": "Mg", "share": 0.5, "nitrogen": 0}, "what": "one periodic stack of amorphous HfMgO₃ and monolayer WSe₂, with two interfaces", "formula": "Hf26Mg26W12H8O82Se24", "method": "A stack is periodic, with one perfect trigonal prismatic sheet of 12 formula units between the two faces of a film of the insulator. The film was melted and quenched alone by the learned potential PET-MAD, with every mass set to 25 u, and four hydrogens on each face, which extra anions balance (two H₂O in an oxide). Restraints kept it within 21 Å, the anions apart, and each hydrogen on an anion near its face. That potential, with D3's dispersion, laid the sheet on the film and set the stack's height. Then r²SCAN+rVV10 relaxed its atoms for up to about eight steps at Γ, and r²SCAN at one other k-point lined up the sheet and the film's middle by the potentials at their atoms. The insulator's edges are medians over 6 cells of the glass alone, which PET-MAD quenched and r²SCAN relaxed. They are from PBE0 with 1/ε∞ of exact exchange, in one snapshot of PET-MAD's zero-point and 300 K vibrations. The sheet is cut from the 2H crystal, as r²SCAN+rVV10 relaxes that. Its edges are the free sheet's in HSE06, each moved as spin–orbit coupling moves r²SCAN's. The code is our DFT code, but for the crystal, the spin–orbit shifts and the glass's ε∞, which are VASP's.", "check_against_measurements": {"summary": "This method failed its check, against 20 barriers for holes by photoemission on MoS₂ and WS₂ of one or more layers. A change of insulator was 1.31 eV off (root mean square), where 0.5 was allowed and predicting no change gives 1.28. The values were 1.0 eV off, and the worst, one each of TiO₂ and ZnO, 2.5 eV. Three changes of channel on silica were 0.95 eV off, against 0.57. Six conduction edges by internal photoemission were from 0.4 eV too low to 1.4 eV too high. These figures are from before hydrogen was tethered to the anions in the melt. The channel's gap, which the barrier for electrons subtracts, is unchecked, as are the density, the permittivity and the bonds.", "properties": {}}, "caveats": ["The barriers rest on the dipoles of the film's faces, which the potential and the assumed amount of hydrogen set, and the standard errors leave that out. The potential feels no long-range field, and nothing keeps a film unpolarised. So a stack's barriers are for the film's middle, between faces whose own can differ by 2 eV. An insulator that is grown on a sheet may meet it quite differently, and its screening of the sheet's gap isn't included.", "A stack has a gap if r²SCAN gives it over 0.3 eV at its one k-point. The others are averaged in, and the mean is unsound if they are the majority.", "By our own rule, a cell is partly crystallised if its cations' strongest Bragg peak is over half a perfect crystal's. Glassy ones have 0.15 to 0.4 of it, and some lie between.", "The hybrid's gaps of these glasses can miss those of real films by about 2 eV either way. Silica's is 9.9 eV against a measured 8.9 (Afanas'ev and Stesmans, 2000).", "The quick quench leaves defects in some films, such as molecules of water, or silicon with under four anions."], "this_stack": {"electron_barrier_ev": 1.777, "hole_barrier_ev": 2.63, "r2scan_gap_at_one_k_point_ev": 2.016}, "mean_of_all_stacks": {"electron_barrier_ev": 2.157, "hole_barrier_ev": 2.246, "percent_with_a_gap": 100.0}, "partly_crystallised": false, "strongest_bragg_peak_of_the_cations": 0.284, "closest_pair_across_without_hydrogen": {"atoms": "Se–Mg", "angstrom": 2.73}, "hydrogens_on_no_anion": 0, "oxygens_with_two_or_more_hydrogens": 0, "quench_ps": 15.0, "structure_from_learned_potential": {"lattice_angstrom": [[11.424, 0.0, 0.0], [-5.712, 9.894, 0.0], [0.0, 0.0, 24.141]], "sites_fractional": [["W", 0.1417, 0.6328, 0.0614], ["Se", 0.8086, 0.2998, 0.9919], ["Se", 0.8083, 0.2998, 0.1297], ["W", 0.3084, 0.9667, 0.0608], ["Se", 0.9762, 0.6331, 0.9919], ["Se", 0.9748, 0.6326, 0.1301], ["W", 0.1424, 0.1331, 0.0608], ["Se", 0.8078, 0.7973, 0.994], ["Se", 0.8088, 0.7984, 0.1301], ["W", 0.3074, 0.4658, 0.0621], ["Se", 0.9748, 0.1323, 0.9923], ["Se", 0.9769, 0.1346, 0.1296], ["W", 0.4722, 0.7962, 0.0626], ["Se", 0.1419, 0.4661, 0.9924], ["Se", 0.1405, 0.4661, 0.1307], ["W", 0.4755, 0.3003, 0.0604], ["Se", 0.1416, 0.9663, 0.9917], ["Se", 0.1425, 0.9672, 0.13], ["W", 0.6399, 0.6312, 0.0618], ["Se", 0.3085, 0.3009, 0.9919], ["Se", 0.3089, 0.2988, 0.13], ["W", 0.8099, 0.9659, 0.0618], ["Se", 0.4726, 0.631, 0.9938], ["Se", 0.4743, 0.6316, 0.1317], ["W", 0.6419, 0.1339, 0.0607], ["Se", 0.3086, 0.7989, 0.9925], ["Se", 0.3071, 0.8004, 0.1306], ["W", 0.8084, 0.4664, 0.0607], ["Se", 0.4755, 0.1332, 0.9916], ["Se", 0.4755, 0.1341, 0.1289], ["W", 0.9767, 0.7999, 0.0613], ["Se", 0.6422, 0.4677, 0.9916], ["Se", 0.6416, 0.4654, 0.1301], ["W", 0.9751, 0.3001, 0.0609], ["Se", 0.6394, 0.9615, 0.9943], ["Se", 0.6418, 0.9668, 0.13], ["O", 0.1401, 0.0829, 0.7369], ["O", 0.7657, 0.0926, 0.8788], ["O", 0.9258, 0.246, 0.7263], ["O", 0.335, 0.7141, 0.5611], ["O", 0.3068, 0.3682, 0.4195], ["Hf", 0.1562, 0.5776, 0.5986], ["O", 0.8167, 0.2566, 0.5475], ["O", 0.4431, 0.9246, 0.3645], ["O", 0.6685, 0.5094, 0.8187], ["O", 0.8494, 0.4345, 0.3543], ["Hf", 0.7995, 0.8409, 0.5032], ["Hf", 0.9842, 0.2219, 0.5757], ["Hf", 0.0001, 0.6582, 0.4736], ["Mg", 0.3582, 0.9479, 0.4392], ["Hf", 0.6459, 0.7997, 0.746], ["Mg", 0.8633, 0.209, 0.8155], ["O", 0.8846, 0.9022, 0.8693], ["Hf", 0.4698, 0.575, 0.4106], ["O", 0.85, 0.9586, 0.2394], ["Mg", 0.6334, 0.0366, 0.5454], ["O", 0.058, 0.5216, 0.4496], ["O", 0.7988, 0.7715, 0.781], ["Mg", 0.4567, 0.6591, 0.8498], ["O", 0.9529, 0.8157, 0.4714], ["O", 0.8325, 0.5548, 0.636], ["O", 0.3723, 0.573, 0.4858], ["Mg", 0.9084, 0.3399, 0.4736], ["Hf", 0.7331, 0.8671, 0.3034], ["Hf", 0.3995, 0.7423, 0.3266], ["O", 0.2814, 0.6219, 0.3927], ["Mg", 0.2936, 0.8916, 0.5535], ["Mg", 0.7602, 0.681, 0.8635], ["Mg", 0.3039, 0.1934, 0.4328], ["O", 0.3736, 0.3938, 0.6984], ["O", 0.7861, 0.9586, 0.4485], ["O", 0.2607, 0.5809, 0.8612], ["O", 0.656, 0.8636, 0.5581], ["O", 0.6249, 0.6548, 0.4919], ["O", 0.941, 0.0182, 0.5533], ["Mg", 0.0891, 0.2203, 0.724], ["Hf", 0.969, 0.9734, 0.7875], ["O", 0.1597, 0.7294, 0.6429], ["Mg", 0.8569, 0.2577, 0.3447], ["Hf", 0.8473, 0.6099, 0.7624], ["O", 0.113, 0.2072, 0.6387], ["O", 0.8289, 0.9817, 0.7261], ["Mg", 0.2027, 0.7932, 0.721], ["O", 0.1436, 0.9184, 0.5832], ["O", 0.1005, 0.0668, 0.4468], ["Hf", 0.3115, 0.3488, 0.6178], ["Hf", 0.9927, 0.7482, 0.6271], ["O", 0.1666, 0.3991, 0.7568], ["O", 0.5348, 0.9776, 0.4744], ["Hf", 0.039, 0.4496, 0.7178], ["O", 0.4848, 0.5332, 0.5983], ["O", 0.6834, 0.1531, 0.7734], ["O", 0.0082, 0.1522, 0.8115], ["Hf", 0.8168, 0.9027, 0.6277], ["O", 0.6688, 0.231, 0.6651], ["O", 0.5469, 0.8054, 0.272], ["Mg", 0.1147, 0.0082, 0.5203], ["O", 0.2787, 0.0397, 0.3773], ["O", 0.6308, 0.3817, 0.5674], ["O", 0.6971, 0.6631, 0.284], ["O", 0.2137, 0.7918, 0.4816], ["Hf", 0.4496, 0.1037, 0.3309], ["Mg", 0.2576, 0.6507, 0.4696], ["O", 0.4401, 0.0436, 0.2548], ["O", 0.5802, 0.8517, 0.8176], ["Mg", 0.9677, 0.1297, 0.4294], ["O", 0.368, 0.2046, 0.6225], ["Hf", 0.0829, 0.5662, 0.3587], ["O", 0.6096, 0.522, 0.3921], ["O", 0.2961, 0.9945, 0.6935], ["O", 0.9764, 0.9095, 0.6576], ["O", 0.4742, 0.2366, 0.765], ["Hf", 0.7429, 0.1036, 0.6999], ["Hf", 0.2977, 0.0636, 0.7694], ["O", 0.9511, 0.655, 0.8371], ["O", 0.8303, 0.1946, 0.4214], ["O", 0.5246, 0.3088, 0.3262], ["O", 0.5243, 0.3056, 0.4636], ["O", 0.0312, 0.2602, 0.4953], ["O", 0.3433, 0.3639, 0.8343], ["O", 0.2219, 0.5492, 0.6705], ["O", 0.6657, 0.7411, 0.6685], ["O", 0.3078, 0.2772, 0.535], ["O", 0.8067, 0.0831, 0.6229], ["Mg", 0.3311, 0.531, 0.7232], ["O", 0.9951, 0.3925, 0.8419], ["O", 0.9749, 0.4006, 0.6326], ["Mg", 0.1704, 0.0475, 0.651], ["Mg", 0.4624, 0.113, 0.6523], ["Hf", 0.054, 0.9151, 0.3913], ["O", 0.1408, 0.6253, 0.7649], ["O", 0.185, 0.4144, 0.5723], ["Mg", 0.5474, 0.4916, 0.3101], ["O", 0.7527, 0.045, 0.3316], ["Hf", 0.4921, 0.6752, 0.5501], ["Mg", 0.6494, 0.4913, 0.4984], ["O", 0.0535, 0.3872, 0.3367], ["Hf", 0.6739, 0.3797, 0.3929], ["Hf", 0.7858, 0.375, 0.606], ["O", 0.6162, 0.7027, 0.8921], ["O", 0.8045, 0.4928, 0.4626], ["Mg", 0.672, 0.3099, 0.7434], ["Hf", 0.6525, 0.0071, 0.4073], ["O", 0.8985, 0.8776, 0.3486], ["O", 0.3349, 0.9185, 0.7892], ["Mg", 0.2316, 0.3733, 0.4934], ["O", 0.48, 0.0593, 0.5774], ["Mg", 0.2099, 0.3661, 0.3509], ["O", 0.4889, 0.61, 0.7698], ["O", 0.5736, 0.9208, 0.7114], ["O", 0.3123, 0.056, 0.4933], ["Hf", 0.5046, 0.4327, 0.7697], ["Mg", 0.5242, 0.9707, 0.7876], ["Hf", 0.0922, 0.5856, 0.8426], ["O", 0.1317, 0.9652, 0.8263], ["O", 0.6569, 0.4885, 0.7145], ["O", 0.2112, 0.6806, 0.3002], ["O", 0.0829, 0.1615, 0.3538], ["Hf", 0.4457, 0.2106, 0.5389], ["O", 0.8169, 0.7486, 0.5799], ["O", 0.867, 0.4481, 0.7456], ["O", 0.4013, 0.5291, 0.3294], ["Mg", 0.1642, 0.3687, 0.8358], ["O", 0.0484, 0.7292, 0.3906], ["O", 0.0104, 0.6072, 0.5555], ["O", 0.5669, 0.778, 0.3844], ["O", 0.6139, 0.1757, 0.3807], ["Mg", 0.7014, 0.8984, 0.883], ["Mg", 0.6618, 0.5714, 0.6386], ["O", 0.0007, 0.7414, 0.7159], ["H", 0.7822, 0.6693, 0.2931], ["H", 0.026, 0.1279, 0.3215], ["H", 0.4544, 0.9754, 0.2382], ["H", 0.8185, 0.9993, 0.2129], ["H", 0.7664, 0.1439, 0.9104], ["H", 0.3714, 0.3444, 0.8691], ["H", 0.9478, 0.9588, 0.8974], ["H", 0.1094, 0.8815, 0.8448]]}, "structure_after_r2scan": {"lattice_angstrom": [[11.424, 0.0, 0.0], [-5.712, 9.894, 0.0], [0.0, 0.0, 24.141]], "sites_fractional": [["W", 0.1932, 0.5724, 0.0636], ["Se", 0.8609, 0.2404, 0.9961], ["Se", 0.8597, 0.2396, 0.1337], ["W", 0.3602, 0.905, 0.0638], ["Se", 0.0272, 0.5722, 0.9936], ["Se", 0.0271, 0.5735, 0.1327], ["W", 0.193, 0.0711, 0.0638], ["Se", 0.8574, 0.7367, 0.9942], ["Se", 0.8593, 0.7384, 0.1329], ["W", 0.3594, 0.4045, 0.0651], ["Se", 0.0275, 0.073, 0.995], ["Se", 0.0263, 0.0707, 0.1332], ["W", 0.5234, 0.7352, 0.0641], ["Se", 0.1933, 0.4042, 0.9952], ["Se", 0.1923, 0.406, 0.1337], ["W", 0.5264, 0.2382, 0.064], ["Se", 0.1935, 0.9052, 0.9941], ["Se", 0.1928, 0.904, 0.1329], ["W", 0.6909, 0.5711, 0.0639], ["Se", 0.3598, 0.2392, 0.995], ["Se", 0.3594, 0.2367, 0.1336], ["W", 0.86, 0.9049, 0.0638], ["Se", 0.5232, 0.5691, 0.9949], ["Se", 0.5259, 0.5713, 0.1344], ["W", 0.6927, 0.073, 0.0644], ["Se", 0.3599, 0.7385, 0.9943], ["Se", 0.3587, 0.7382, 0.1336], ["W", 0.8602, 0.4069, 0.064], ["Se", 0.5264, 0.0721, 0.9946], ["Se", 0.5267, 0.0719, 0.1332], ["W", 0.026, 0.7385, 0.0631], ["Se", 0.6926, 0.4052, 0.9946], ["Se", 0.6928, 0.4054, 0.1333], ["W", 0.0266, 0.2383, 0.0646], ["Se", 0.6908, 0.9045, 0.9969], ["Se", 0.6911, 0.9032, 0.1325], ["O", 0.1295, 0.1047, 0.7388], ["O", 0.741, 0.098, 0.8773], ["O", 0.9174, 0.2662, 0.7302], ["O", 0.3231, 0.7138, 0.5621], ["O", 0.2931, 0.3794, 0.4172], ["Hf", 0.1388, 0.5875, 0.5969], ["O", 0.8005, 0.2583, 0.5478], ["O", 0.4277, 0.9327, 0.3647], ["O", 0.6563, 0.5278, 0.8161], ["O", 0.8329, 0.4436, 0.3492], ["Hf", 0.7909, 0.8568, 0.4997], ["Hf", 0.9709, 0.2367, 0.5759], ["Hf", 0.9796, 0.656, 0.4697], ["Mg", 0.3411, 0.9532, 0.4413], ["Hf", 0.6377, 0.8237, 0.7475], ["Mg", 0.853, 0.2249, 0.8166], ["O", 0.8708, 0.9192, 0.8717], ["Hf", 0.4578, 0.588, 0.4071], ["O", 0.8426, 0.9711, 0.2403], ["Mg", 0.6174, 0.051, 0.5439], ["O", 0.044, 0.5286, 0.4412], ["O", 0.7929, 0.7928, 0.7802], ["Mg", 0.4388, 0.6596, 0.85], ["O", 0.9248, 0.8082, 0.4674], ["O", 0.8222, 0.5791, 0.6286], ["O", 0.3618, 0.5844, 0.4828], ["Mg", 0.8951, 0.3536, 0.4745], ["Hf", 0.7175, 0.8768, 0.3032], ["Hf", 0.3862, 0.7555, 0.3236], ["O", 0.2712, 0.6346, 0.3896], ["Mg", 0.2591, 0.9028, 0.5577], ["Mg", 0.7526, 0.6953, 0.8643], ["Mg", 0.2894, 0.2032, 0.4297], ["O", 0.3605, 0.4208, 0.6945], ["O", 0.7741, 0.9744, 0.4464], ["O", 0.2432, 0.6008, 0.8645], ["O", 0.644, 0.88, 0.5563], ["O", 0.6166, 0.6719, 0.4886], ["O", 0.9263, 0.0402, 0.5524], ["Mg", 0.0832, 0.2456, 0.7232], ["Hf", 0.9602, 0.0012, 0.7918], ["O", 0.1425, 0.7613, 0.6212], ["Mg", 0.8485, 0.2706, 0.3418], ["Hf", 0.8371, 0.6325, 0.7622], ["O", 0.1047, 0.2235, 0.6389], ["O", 0.8137, 0.0122, 0.7409], ["Mg", 0.1923, 0.7938, 0.7077], ["O", 0.1225, 0.9556, 0.585], ["O", 0.0802, 0.0717, 0.4475], ["Hf", 0.3025, 0.3616, 0.6157], ["Hf", 0.9726, 0.7797, 0.6273], ["O", 0.1618, 0.4271, 0.7548], ["O", 0.5217, 0.9871, 0.4727], ["Hf", 0.0211, 0.47, 0.7223], ["O", 0.477, 0.5449, 0.5934], ["O", 0.6739, 0.1808, 0.7755], ["O", 0.0116, 0.1833, 0.8179], ["Hf", 0.7957, 0.921, 0.6239], ["O", 0.6605, 0.2525, 0.664], ["O", 0.5341, 0.821, 0.2686], ["Mg", 0.1173, 0.0651, 0.5252], ["O", 0.2596, 0.0449, 0.3768], ["O", 0.6217, 0.3894, 0.5619], ["O", 0.6834, 0.6738, 0.2826], ["O", 0.1893, 0.7912, 0.4859], ["Hf", 0.43, 0.1085, 0.3303], ["Mg", 0.2407, 0.6563, 0.4668], ["O", 0.4229, 0.038, 0.2558], ["O", 0.5659, 0.8608, 0.8196], ["Mg", 0.9558, 0.1449, 0.4282], ["O", 0.3628, 0.2236, 0.6221], ["Hf", 0.0688, 0.5769, 0.3538], ["O", 0.5937, 0.5292, 0.3896], ["O", 0.2802, 0.0029, 0.6928], ["O", 0.9511, 0.9316, 0.6623], ["O", 0.4542, 0.2589, 0.7627], ["Hf", 0.7317, 0.1291, 0.7028], ["Hf", 0.2869, 0.0751, 0.7689], ["O", 0.9325, 0.6754, 0.8393], ["O", 0.818, 0.2118, 0.4196], ["O", 0.5068, 0.3143, 0.3229], ["O", 0.5043, 0.3135, 0.4609], ["O", 0.0217, 0.2772, 0.4954], ["O", 0.3508, 0.4211, 0.8381], ["O", 0.2026, 0.6084, 0.6767], ["O", 0.6504, 0.7643, 0.668], ["O", 0.2802, 0.274, 0.5331], ["O", 0.8004, 0.1029, 0.6277], ["Mg", 0.3197, 0.5621, 0.7173], ["O", 0.9812, 0.4145, 0.8381], ["O", 0.9655, 0.4158, 0.6372], ["Mg", 0.1533, 0.0683, 0.6546], ["Mg", 0.4524, 0.1277, 0.6519], ["Hf", 0.0353, 0.9183, 0.3933], ["O", 0.1188, 0.6499, 0.7688], ["O", 0.1761, 0.4299, 0.5746], ["Mg", 0.5328, 0.4996, 0.3074], ["O", 0.7404, 0.0576, 0.3295], ["Hf", 0.482, 0.6888, 0.5469], ["Mg", 0.6339, 0.5006, 0.4933], ["O", 0.0421, 0.4015, 0.3291], ["Hf", 0.658, 0.3862, 0.3891], ["Hf", 0.7856, 0.4009, 0.5997], ["O", 0.6025, 0.7093, 0.8938], ["O", 0.7861, 0.4935, 0.4578], ["Mg", 0.6557, 0.3303, 0.7423], ["Hf", 0.6403, 0.0222, 0.4056], ["O", 0.8843, 0.8888, 0.3499], ["O", 0.3441, 0.9532, 0.7958], ["Mg", 0.2207, 0.386, 0.4917], ["O", 0.4617, 0.0691, 0.5766], ["Mg", 0.1972, 0.3805, 0.348], ["O", 0.4754, 0.6323, 0.7657], ["O", 0.5652, 0.9451, 0.7138], ["O", 0.2979, 0.0646, 0.4925], ["Hf", 0.4934, 0.4586, 0.7668], ["Mg", 0.5269, 0.9972, 0.7949], ["Hf", 0.0768, 0.6069, 0.846], ["O", 0.1196, 0.9769, 0.8252], ["O", 0.6478, 0.517, 0.7127], ["O", 0.2005, 0.6964, 0.2969], ["O", 0.068, 0.1799, 0.3539], ["Hf", 0.4331, 0.2197, 0.5373], ["O", 0.8065, 0.7715, 0.5784], ["O", 0.8483, 0.4669, 0.7452], ["O", 0.3888, 0.5418, 0.326], ["Mg", 0.1541, 0.3921, 0.8345], ["O", 0.0344, 0.7349, 0.3892], ["O", 0.971, 0.5514, 0.546], ["O", 0.56, 0.7913, 0.3797], ["O", 0.5937, 0.1823, 0.38], ["Mg", 0.6843, 0.9045, 0.8838], ["Mg", 0.6492, 0.5926, 0.6377], ["O", 0.9918, 0.7529, 0.7101], ["H", 0.769, 0.6811, 0.2923], ["H", 0.011, 0.1355, 0.3222], ["H", 0.4479, 0.9706, 0.2473], ["H", 0.8396, 0.0473, 0.2249], ["H", 0.7533, 0.1509, 0.91], ["H", 0.3765, 0.3914, 0.871], ["H", 0.9301, 0.9746, 0.9012], ["H", 0.0945, 0.8915, 0.8427]]}, "definitions": "The barrier for holes is the channel's valence edge less the insulator's, and that for electrons is the insulator's conduction edge less the channel's. By our own rule, the glass's valence edge passes over one filled level for every 20 anions, which in oxides usually puts it 0.2 to 0.7 eV under the highest, and with nitrogen can put it further. Its conduction edge passes over up to as many empty levels that are spread over fewer than ten atoms.", "run_times": ["r²SCAN and HSE06 on the channel in our DFT code, 2 runs (3 to 12 atoms): 24 to 45 s each on 16 vCPUs (AMD EPYC, Intel Xeon).", "melt, quench and vibrations of the glass with PET-MAD, 6 runs (110 atoms): 1,648 to 2,528 s each on 4 vCPUs (AMD EPYC).", "r²SCAN relaxation of the glass in our DFT code, 6 runs (110 atoms): 123 to 495 s each on 16 vCPUs (AMD EPYC, Intel Xeon).", "levels of the glass in our DFT code, once with HSE06 and twice with dielectric-dependent PBE0, 6 runs (110 atoms): 381 to 506 s each on 16 vCPUs (AMD EPYC).", "melt and quench of the film with PET-MAD, 16 runs (142 atoms): 811 to 3,202 s each on 4 vCPUs (AMD EPYC, Intel Xeon).", "relaxation of the sheet on the film with PET-MAD and D3, 16 runs (178 atoms): 383 to 1,352 s each on 4 vCPUs (AMD EPYC).", "r²SCAN+rVV10 relaxation of the stack in our DFT code, 16 runs (178 atoms): 99 to 812 s each on 16 vCPUs (AMD EPYC, Intel Xeon)."]}